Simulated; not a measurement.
{"formula": "GeO2", "space_group": "P4_2/mnm", "property": "a dopant's or impurity's charge states, levels and formation energy", "of": {"defect": "V on Ge's site"}, "series": ["Guests on Ge's site in GeO2 (P4_2/mnm)", "V on Ge's site in different crystals"], "results": {"r²SCAN": {"method": {"name": "r²SCAN supercell at one k-point, searched from several starting structures in PBEsol, corrected for its size, and set against HSE06's band edges, with the energies of the states that are stable or nearly so from a larger supercell of 234 atoms", "program": "VASP 6.6.1 for the supercells and the alignment of the band edges, and our DFT code for the host's permittivities, gap in HSE06 and competing phases, with our own scripts for the search, the relaxations and the size correction", "known_error": "As it's run here, against 45 measured levels of 3d metals on a site (19 in Si or Ge), this method was 0.21 eV off on average, or 17% of the gap (101% at worst), and mostly too high, where guessing mid-gap is 24% off. Any that it didn't find in the gap (8) count as at its edge. That missed our pass mark, since it often mistook the change from one guest to another. As it's run here, 30 levels of 3d metals were 0.19 eV from measured ones on average, or 22% of their mean depth, and mostly too high. Any that it didn't find in the gap (1) count as at its edge. The tests of the method as it's run here weren't blind: the calculation, and our rules for which values count, were refined after results on those cases had been seen, though nothing was fitted to them. With earlier builds and no larger supercell, a blind test passed our mark on 28 levels of Ti to Cu, nearly all in tetrahedral semiconductors, whose depths were 0.18 eV from measured ones on average (21% of the mean depth), though both in gaps of over 3.5 eV were 0.8 eV too high. Formation energies were checked only for 8 interstitial 3d metals in Si, and were 0.43 eV (16%) from measured ones on average, and mostly too low.", "formation_energies": "They are VASP's, all lowered by 0.15 eV, which is our DFT code's difference from it on single points at a charge of 0, each with its own elements. That is because VASP's PAW files here are lighter."}, "values": {"host_band_gap_in_HSE06_eV": 3.76, "stable_charges": [1, 0, -1], "transition_levels": [{"charges": "+1/0", "above_valence_band_eV": 1.34, "below_conduction_band_eV": 2.42}, {"charges": "0/-1", "above_valence_band_eV": 3.17, "below_conduction_band_eV": 0.58}], "formation_energy_with_fermi_level_at_valence_band_top_eV": {"+1": -1.28, "0": 0.06, "-1": 3.23}, "formation_energy_with_fermi_level_in_mid_gap_eV": 0.06, "growth_for_these_energies": {"favours_the_defect": "most", "chemical_potentials_from_elements_at_0_K_eV": {"V": -3.58, "Ge": -1.09}, "in_equilibrium_with": ["solid VO₂ (structure from our own calculations)"]}, "unpaired_electrons": {"+1": 0, "0": 1, "-1": 2}, "capture_of_a_carrier": {"charge_before": 1, "captures": "electron", "zero_phonon_line_eV": 2.42, "relaxation_energy_eV": 0.71, "mean_phonon_energy_meV": 85, "huang_rhys_factor": 8.4, "classical_barrier_to_nonradiative_capture_eV": 1.02, "emission_peak_if_radiative_eV": 1.7, "emission_width_at_300_K_eV": 0.6}}, "bader_charges": {"method": "Bader's partition of r²SCAN's density in our DFT code, on VASP's structures and spins, in units of e. They are usually much smaller than formal charges.", "by_the_cell's_charge": {"+1": {"guest": 2.43, "atom_that_it_replaces": 2.61, "nearest_neighbours": [{"element": "O", "count": 6, "mean_charge": -1.18, "in_the_perfect_crystal": -1.3}]}, "0": {"guest": 2.24, "atom_that_it_replaces": 2.61, "nearest_neighbours": [{"element": "O", "count": 6, "mean_charge": -1.24, "in_the_perfect_crystal": -1.3}]}, "−1": {"guest": 1.98, "atom_that_it_replaces": 2.61, "nearest_neighbours": [{"element": "O", "count": 6, "mean_charge": -1.3, "in_the_perfect_crystal": -1.3}]}}}, "second_code": {"method": "Our DFT code repeated the stable states in r²SCAN as single points on VASP's structures and spins, with its own PAW files and its own energies of the elements. It then searched each for a lower electronic state, with the spin free and the atoms held. The structures, the band edges, any change in a larger supercell and any hydrogen-like estimate are taken from the first calculation, so those aren't checked.", "levels_above_valence_band": {"(+1/0)": {"VASP_eV": 1.34, "dft_eV": 1.34, "difference_as_percent_of_the_gap": 0.2}, "(0/−1)": {"VASP_eV": 3.17, "dft_eV": 3.13, "difference_as_percent_of_the_gap": -1.2}}, "formation_energy_from_the_elements_in_mid_gap": {"VASP_eV": -2.28, "dft_eV": -2.43, "difference_as_percent": -6.8}, "search_by_charge": {"+1": "It found no state more than 0.05 eV lower.", "0": "It found no state more than 0.05 eV lower.", "−1": "It found no state more than 0.05 eV lower."}}, "g0w0": {"method": "Our DFT code ran G₀W₀ from r²SCAN, without spin–orbit coupling, on the host's own cell, with a k-mesh of 5×3×3, and on the defect's closed shells, with the supercell's 96 sites and one k-point. A closed shell's quasiparticle gives the level with the atoms held, and our own code corrects that for the cell's size, taking its charge as a point. VASP's energy of the relaxation that follows is added where an electron leaves, and subtracted where one arrives. A level that takes several electrons at once is the mean of its steps. These levels weren't converged in the cell's size or checked against measurements, and a d or f level can depend strongly on the functional from which G₀W₀ starts.", "host's_gap_eV": 4.47, "levels": {"(+1/0)": {"r²SCAN's_level_as_percent_of_HSE06's_gap": 36, "G₀W₀'s_level_above_its_valence_band_eV": 1.38, "as_percent_of_its_gap": 31, "steps": [{"from_charge": 1, "to_charge": 0, "G₀W₀'s_level_with_the_atoms_held_eV": 2.09, "r²SCAN's_relaxation_energy_eV": 0.71}]}}}}, "HSE06": {"method": {"name": "HSE06 supercell at one k-point, with the atoms relaxed from where r²SCAN left them after a search in PBEsol, and corrected for its size, with r²SCAN's changes of energy in a larger supercell of 234 atoms", "program": "Our DFT code, after the semilocal runs in VASP 6.6.1, with our own scripts for the search, the relaxations and the size correction", "known_error": "As it's run here, against 45 measured levels of 3d metals on a site (19 in Si or Ge), this method was 0.18 eV off on average, or 16% of the gap (101% at worst), where guessing mid-gap is 24% off. Any that it didn't find in the gap (7) count as at its edge. That missed our pass mark, since it often mistook the change from one guest to another. As it's run here, 30 levels of 3d metals were 0.18 eV from measured ones on average, or 21% of their mean depth. Any that it didn't find in the gap (5) count as at its edge. The tests of the method as it's run here weren't blind: the calculation, and our rules for which values count, were refined after results on those cases had been seen, though nothing was fitted to them."}, "values": {"host_band_gap_eV": 3.78, "stable_charges": [1, 0, -1], "transition_levels": [{"charges": "+1/0", "above_valence_band_eV": 0.74, "below_conduction_band_eV": 3.03}, {"charges": "0/-1", "above_valence_band_eV": 2.69, "below_conduction_band_eV": 1.09}], "capture_of_a_carrier": {"charge_before": -1, "captures": "hole", "zero_phonon_line_eV": 2.69, "relaxation_energy_eV": 0.87, "mean_phonon_energy_meV": 90, "huang_rhys_factor": 9.6, "classical_barrier_to_nonradiative_capture_eV": 0.95, "emission_peak_if_radiative_eV": 1.82, "emission_width_at_300_K_eV": 0.68}}}, "DD-RSH-CAM": {"method": {"name": "DD-RSH-CAM supercell at one k-point, with the atoms relaxed from where r²SCAN left them after a search in PBEsol, and corrected for its size, with r²SCAN's changes of energy in a larger supercell of 234 atoms", "program": "Our DFT code, after the semilocal runs in VASP 6.6.1, with our own scripts for the search, the relaxations and the size correction", "known_error": "As it's run here, against 42 measured levels of 3d metals on a site (19 in Si or Ge), this method was 0.23 eV off on average, or 19% of the gap (89% at worst), where guessing mid-gap is 24% off. Any that it didn't find in the gap (7) count as at its edge. That missed our pass mark, since it often mistook the change from one guest to another. It gave no value for 3 more. As it's run here, 27 levels of 3d metals were 0.44 eV from measured ones on average, or 51% of their mean depth. We count that as a miss. Any that it didn't find in the gap (7) count as at its edge. It gave no value for 3 more, which may be the harder ones. The tests of the method as it's run here weren't blind: the calculation, and our rules for which values count, were refined after results on those cases had been seen, though nothing was fitted to them."}, "values": {"host_band_gap_eV": 5.19, "stable_charges": [1, 0, -1], "transition_levels": [{"charges": "+1/0", "above_valence_band_eV": 0.99, "below_conduction_band_eV": 4.21}, {"charges": "0/-1", "above_valence_band_eV": 3.03, "below_conduction_band_eV": 2.16}], "capture_of_a_carrier": {"charge_before": -1, "captures": "hole", "zero_phonon_line_eV": 3.03, "relaxation_energy_eV": 1.02, "mean_phonon_energy_meV": 91, "huang_rhys_factor": 11.1, "classical_barrier_to_nonradiative_capture_eV": 1.0, "emission_peak_if_radiative_eV": 2.02, "emission_width_at_300_K_eV": 0.74}}}}, "agreement": "The functionals r²SCAN, HSE06 and DD-RSH-CAM agree that this defect can turn positive (a donor level) or negative (an acceptor level), and that it is stable at a charge of +1, 0 and −1. A level counts here however deep it is, and needn't dope the crystal. Of the levels that can be compared, (0/−1) differs most: r²SCAN, HSE06 and DD-RSH-CAM put it 84%, 71% and 58% of the way up their gaps, and differ by 26% of the gap. These results aren't independent: the hybrids start from r²SCAN's structures and spins, or from each other's, and try no other charge, and r²SCAN takes HSE06's band edges.", "formation_energy_from_the_elements_in_mid_gap": {"about": "The guest comes from its element at 0 K, and any atom that it replaces returns to its own, so no compound limits their chemical potentials. The Fermi level is in the middle of HSE06's gap, and each method has its own lowest charge there. The elements have r²SCAN's structures and magnetic orders in each method, but for weak moments and moves worth under 0.05 eV, and any change that r²SCAN found in a larger supercell is added in each. Unless it's noted otherwise, the r²SCAN and rev-vdW-DF2 values are VASP's, shifted by our DFT code's difference from it on single points in r²SCAN. The HSE06 value comes from the same code and supercells as its levels, with no dispersion forces. The rev-vdW-DF2 value comes from single points in VASP on r²SCAN's structures and spins, at each charge within 0.5 eV of the lowest in r²SCAN. HSE06's and rev-vdW-DF2's formation energies haven't been checked against measurements. HSE06's value rests on elemental V, and a hybrid is poorly suited to a metal with partly filled d bands.", "r²SCAN": {"program": "VASP, shifted towards our DFT code", "charge": 0, "energy_eV": -2.43}, "HSE06": {"program": "our DFT code", "charge": 0, "energy_eV": -2.73, "by_charge_with_fermi_level_at_valence_band_top_eV": {"+1": -3.47, "0": -2.73, "−1": -0.04}}, "rev-vdW-DF2": {"program": "VASP, shifted towards our DFT code", "charge": 0, "energy_eV": -2.15}, "agreement": {"on_the_sign": "they agree", "spread_eV": 0.58, "spread_as_percent_of_the_mean_size": 24}}, "explaining_quantities": {"about": "These are for the first supercell, and the charges that came out stable, except those whose energy is only an estimate. Each functional relaxes from the last one's structure, and stops once it's predicted to gain under 8 meV more (16 in r²SCAN, after its first step), so distances may be a few hundredths of an Å off its own minimum, or still the last one's. One k-point can split bonds that should be equal, by as much as 6% for a soft centre in a narrow gap, and so a splitting of that size doesn't show a real distortion. A guest's move off its site may be false too. Orbitals are Kohn–Sham ones at the supercell's one k-point, which misses the band edges, and count from that functional's own valence-band top with no correction for the cell's charge, so they aren't transition levels. The nearest atoms needn't all be bonded.", "host_band_edges_on_r²SCAN's_structure_with_the_mean_potentials_aligned": {"r²SCAN": {"valence_band_top_eV": 0.0, "conduction_band_bottom_eV": 2.48}, "HSE06": {"valence_band_top_eV": -0.94, "conduction_band_bottom_eV": 2.82}}, "host_static_permittivity_in_r²SCAN_principal_values": [10.5, 14.3, 14.3], "r²SCAN": {"moments_and_shares": "within VASP's atomic spheres", "nearest_atoms_of_the_replaced_atom_Å": {"O": [1.88, 1.88, 1.88, 1.88, 1.9, 1.9]}, "by_charge": {"+1": {"nearest_atoms_Å": {"O": [1.86, 1.86, 1.86, 1.86, 1.9, 1.91]}, "guest_off_its_site_Å": 0.0, "largest_move_of_a_host_atom_Å": 0.04, "the_cell's_moment_μB": 0, "highest_filled_orbital": {"eV": -0.23, "percent_on_the_guest": 0}, "lowest_empty_orbital": {"eV": 0.68, "percent_on_the_guest": 83}}, "0": {"nearest_atoms_Å": {"O": [1.91, 1.91, 1.91, 1.91, 1.92, 1.92]}, "guest_off_its_site_Å": 0.0, "largest_move_of_a_host_atom_Å": 0.04, "the_cell's_moment_μB": 1, "moment_on_the_guest_μB": 1.0, "highest_filled_orbital": {"eV": 0.58, "percent_on_the_guest": 84}, "lowest_empty_orbital": {"eV": 1.95, "percent_on_the_guest": 80}}, "-1": {"nearest_atoms_Å": {"O": [1.95, 1.95, 1.97, 1.97, 1.97, 1.97]}, "guest_off_its_site_Å": 0.0, "largest_move_of_a_host_atom_Å": 0.09, "the_cell's_moment_μB": 2, "moment_on_the_guest_μB": 1.8, "highest_filled_orbital": {"eV": 2.38, "percent_on_the_guest": 82}, "lowest_empty_orbital": {"eV": 3.56, "percent_on_the_guest": 89}}}}, "HSE06": {"moments_and_shares": "Hirshfeld's and Voronoi's, in our DFT code", "nearest_atoms_of_the_replaced_atom_Å": {"O": [1.88, 1.88, 1.88, 1.88, 1.91, 1.91]}, "by_charge": {"+1": {"nearest_atoms_Å": {"O": [1.83, 1.84, 1.84, 1.84, 1.89, 1.9]}, "guest_off_its_site_Å": 0.0, "largest_move_of_a_host_atom_Å": 0.04, "the_cell's_moment_μB": 0, "highest_filled_orbital": {"eV": -0.22, "percent_on_the_guest": 0}, "lowest_empty_orbital": {"eV": 2.19, "percent_on_the_guest": 74}}, "0": {"nearest_atoms_Å": {"O": [1.9, 1.9, 1.9, 1.9, 1.91, 1.91]}, "guest_off_its_site_Å": 0.0, "largest_move_of_a_host_atom_Å": 0.03, "the_cell's_moment_μB": 1, "moment_on_the_guest_μB": 0.94, "highest_filled_orbital": {"eV": -0.19, "percent_on_the_guest": 0}, "lowest_empty_orbital": {"eV": 3.51, "percent_on_the_guest": 73}}, "-1": {"nearest_atoms_Å": {"O": [1.96, 1.96, 1.97, 1.97, 1.97, 1.97]}, "guest_off_its_site_Å": 0.0, "largest_move_of_a_host_atom_Å": 0.1, "the_cell's_moment_μB": 2, "moment_on_the_guest_μB": 1.76, "highest_filled_orbital": {"eV": 1.82, "percent_on_the_guest": 71}, "lowest_empty_orbital": {"eV": 4.96, "percent_on_the_guest": 0}}}}, "DD-RSH-CAM": {"moments_and_shares": "Hirshfeld's and Voronoi's, in our DFT code", "nearest_atoms_of_the_replaced_atom_Å": {"O": [1.87, 1.87, 1.87, 1.87, 1.92, 1.92]}, "by_charge": {"+1": {"nearest_atoms_Å": {"O": [1.83, 1.83, 1.83, 1.84, 1.9, 1.9]}, "guest_off_its_site_Å": 0.0, "largest_move_of_a_host_atom_Å": 0.05, "the_cell's_moment_μB": 0, "highest_filled_orbital": {"eV": -0.22, "percent_on_the_guest": 0}, "lowest_empty_orbital": {"eV": 3.85, "percent_on_the_guest": 74}}, "0": {"nearest_atoms_Å": {"O": [1.9, 1.9, 1.9, 1.9, 1.91, 1.91]}, "guest_off_its_site_Å": 0.0, "largest_move_of_a_host_atom_Å": 0.03, "the_cell's_moment_μB": 1, "moment_on_the_guest_μB": 0.96, "highest_filled_orbital": {"eV": -0.18, "percent_on_the_guest": 0}, "lowest_empty_orbital": {"eV": 5.21, "percent_on_the_guest": 74}}, "-1": {"nearest_atoms_Å": {"O": [1.98, 1.98, 1.98, 1.98, 1.98, 1.98]}, "guest_off_its_site_Å": 0.0, "largest_move_of_a_host_atom_Å": 0.11, "the_cell's_moment_μB": 2, "moment_on_the_guest_μB": 1.8, "highest_filled_orbital": {"eV": 0.9, "percent_on_the_guest": 60}, "lowest_empty_orbital": {"eV": 6.5, "percent_on_the_guest": 0}}}}}, "structure": {"host": {"relaxed_in": "r²SCAN", "relaxed_by": "our DFT code", "cell": {"a": 4.412, "c": 2.87}, "sites": [["Ge", "2a", 0, 0, 0], ["O", "4f", 0.3061, 0.3061, 0]], "starting_structure": "a measured one from the Crystallography Open Database"}, "defect_in_r²SCAN": {"supercell_vectors_Å": [[0.0, 8.823, -5.74], [8.823, 0.0, -5.74], [-8.823, 0.0, -5.74]], "the_16_nearest_atoms_from_the_guest_by_charge_Å": {"+1": [["O", 0.85, -0.86, 1.41], ["O", -0.86, 0.86, 1.41], ["O", 0.85, -0.86, -1.41], ["O", -0.86, 0.86, -1.41], ["O", 1.34, 1.35, 0.0], ["O", -1.35, -1.35, 0.0], ["Ge", 0.0, 0.0, 2.89], ["Ge", 0.0, 0.0, -2.9], ["O", 3.07, -1.35, 0.0], ["O", 1.35, -3.07, 0.0], ["O", -1.36, 3.07, 0.0], ["O", -3.07, 1.36, 0.0], ["O", 1.33, 1.34, 2.85], ["O", -1.34, -1.34, 2.85], ["O", 1.33, 1.34, -2.86], ["O", -1.34, -1.34, -2.86]], "0": [["O", 0.87, -0.87, 1.47], ["O", -0.87, 0.87, 1.47], ["O", 0.87, -0.87, -1.47], ["O", -0.87, 0.87, -1.47], ["O", 1.36, 1.36, 0.0], ["O", -1.36, -1.36, 0.0], ["Ge", 0.0, 0.0, 2.88], ["Ge", 0.0, 0.0, -2.88], ["O", 3.06, -1.35, 0.0], ["O", 1.35, -3.06, 0.0], ["O", -3.06, 1.35, 0.0], ["O", -1.35, 3.06, 0.0], ["Ge", -2.21, 2.21, -1.44], ["Ge", 2.21, -2.21, 1.44], ["Ge", -2.21, 2.21, 1.44], ["Ge", 2.21, -2.21, -1.44]], "-1": [["O", 1.38, 1.38, 0.0], ["O", -1.38, -1.38, 0.0], ["O", 0.89, -0.89, 1.52], ["O", 0.89, -0.89, -1.52], ["O", -0.89, 0.89, 1.52], ["O", -0.89, 0.89, -1.52], ["Ge", 0.0, 0.0, 2.86], ["Ge", 0.0, 0.0, -2.87], ["O", 3.07, -1.35, 0.0], ["O", 1.35, -3.07, 0.0], ["O", -3.07, 1.35, 0.0], ["O", -1.35, 3.07, 0.0], ["Ge", 2.19, -2.19, 1.44], ["Ge", -2.2, 2.2, 1.44], ["Ge", 2.19, -2.19, -1.45], ["Ge", -2.2, 2.2, -1.45]]}}}, "notes": {"on all the methods": ["Charges from +1 to −1 were calculated, in a supercell of 96 atoms whose images lie 10.5 Å apart. There, at one mean-value k-point, away from Γ, VASP relaxed 27 defect structures with PBEsol, and then, with r²SCAN, the best at each charge that the defect held. A relaxation stops, often at its first step in the second functional, once it is predicted to gain under 4 meV more in the first or 8 meV in the second (16 after its first step), and that gain is counted. One that runs out of steps may have up to 50 meV left. The size correction (after Kumagai and Oba) uses a static permittivity of 10.5 to 14.3 by axis. Of the structures in PBEsol, 12 began from random distortions, at charges of +1, 0 and −1. Where PBEsol left other forms near the best there, the lowest few were relaxed in r²SCAN too. That stage found no clearly lower state that is counted.", "Only the nearest neighbours are listed, so longer bonds may be left out.", "Every value leaves out spin–orbit coupling, which in r²SCAN hardly changes the host's gap.", "The host was relaxed with its symmetry kept. On a coarser k-mesh that both codes took, VASP's gap with the supercell's PAW files differs from our DFT code's in HSE06 by −0.042 eV (−1.1%), and in DD-RSH-CAM by −0.134 eV (−2.6%). The conduction-band bottom is set by our DFT code's gap, so depths below it from VASP's cells would change by as much against VASP's own.", "DD-RSH-CAM's share of exact exchange comes from the electronic permittivity in r²SCAN, and wasn't made self-consistent. Fitted to the screening in the random-phase approximation on r²SCAN's bands, its inverse range is 1.53 Å⁻¹.", "The search can still miss a lower structure. In 91 settled defects of a random sample, twelve further random starting structures at each charge that they held lowered the least energy at some Fermi level by over 0.1 eV in 11, in r²SCAN's first supercell. The median of those falls was 0.4 eV (17% of the gap), and the largest 1.9 eV. Counting unstable charges too, 27 of 424 states fell by over 0.1 eV. This record's values include no such further random structures.", "To scale any error here, 0.1 eV is 2.7% of this crystal's gap in HSE06. The tests and other runs of ours that the methods' notes cite mostly used earlier builds of the programs."], "on r²SCAN": ["Aligned by the mean electrostatic potential, HSE06's valence-band top lies 0.94 eV below r²SCAN's, and its conduction-band bottom 0.34 eV above r²SCAN's, whose gap is 2.48 eV with the supercell's settings. Unless it is said below, a deep level stays put while those edges move, so its depth changes by that edge's shift.", "With r²SCAN, VASP also relaxed the states that are stable or nearly so in a larger supercell, of 234 atoms whose images lie 13.5 Å apart, and corrected them likewise. That changed their energies by −0.02 eV at +1, −0.02 eV at 0 and −0.03 eV at −1. The results include those changes, while the structures and the relaxation that follows a capture are the first cell's. Any other charge takes the change of the nearest one that was repeated. Counting from the valence-band top, the first cell alone gave (+1/0) at 1.34 eV; (0/−1) at 3.18 eV.", "At a charge of +1, it has 6 O at 1.86 to 1.91 Å, where Ge had 6 O at 1.88 to 1.91 Å. At a charge of 0, with one unpaired electron and 85% of the atoms' spin on one V, it has 6 O at 1.91 Å, where Ge had 6 O at 1.88 to 1.91 Å. At a charge of −1, with two unpaired electrons and 93% of the atoms' spin on one V, it has 6 O at 1.96 Å, where Ge had 6 O at 1.88 to 1.91 Å.", "At a charge of +1 the defect can capture an electron from the conduction-band bottom, which frees 2.42 eV. The atoms then move, by 0.9 amu^½ Å in mass-weighted distance, and give 0.71 eV to phonons, so the emission peaks at 1.70 eV. Of that relaxation, 0.33 eV is the correction for the cell's size, mostly for the ions' polarisation beyond it. The motion and its forces are only those within the cell. By the forces that set off that motion, the phonons' mean energy is 85 meV, and so the Huang–Rhys factor is 8.4. That makes the band 0.58 eV wide at half its height in the cold, and 0.60 eV at 300 K. The two states' parabolas cross 1.0 eV up, which is the classical barrier to capture without light. Any error in HSE06's gap passes into these energies. Stiff modes rule the phonons' mean energy, so the Huang–Rhys factor is a lower bound. This isn't the light of a transition within V's own d or f shells, which wasn't calculated. In our tests of an earlier version of this method in GaN, emission peaks were 0.15 to 0.9 eV too low, or 4 to 26% of its gap.", "Where V has a partly filled d or f shell, its levels are less sure, since r²SCAN misplaces such a shell.", "O₂ is taken as no richer than at 1000 K and 1 bar, and all else is at 0 K. With the Fermi level less than 1.28 eV above the valence-band top, or less than 0.52 eV below the conduction-band bottom, its energy is below zero, so it would form until it had pushed the Fermi level back.", "HSE06 often makes so wide a gap too narrow, by a few tenths of an eV or, in the widest, by over 2 eV, so levels may lie further from one edge or both than is given, and one just inside the true gap may be missed. The edges' error also passes into the formation energies of charged states, and of those with a shallow or localised carrier.", "The chemical potentials rest on energies at 0 K in r²SCAN, by our DFT code, of the elements, the host and any competing phases, each relaxed within its symmetry and searched for lower magnetic states in small cells. Those phases were picked from lists of known and predicted crystals by earlier calculations and learned potentials' estimates, so one may have been missed. Unmeasured cells that seem to be only the host with a little of the guest weren't counted.", "The formation energy depends only on the difference between the two chemical potentials, and other pairs may give the same."], "on HSE06": ["Our DFT code then relaxed the perfect cell and three of the defect's structures in HSE06, on the same lattice. The perfect cell's atoms moved by up to 0.01 Å, which gained 0.04 eV, and the defect's structures were given the same moves beforehand. The valence-band top and the gap of 3.78 eV are HSE06's by our DFT code for the crystal's own cell, whose atoms were relaxed likewise, but on a k-mesh and with its symmetry kept. That widened the gap by 0.02 eV.", "At each structure's end our DFT code searched for a lower electronic state, with the net spin free. The atoms were held in that search, so it can miss a state that is lower only once they have moved. For the states that count it found none more than 0.03 eV lower.", "With r²SCAN, VASP also relaxed the states that are stable or nearly so in a larger supercell, of 234 atoms whose images lie 13.5 Å apart, and corrected them likewise. That changed their energies by −0.02 eV at +1, −0.02 eV at 0 and −0.03 eV at −1. HSE06 wasn't run in that cell, and its energies at those charges are given the same changes. Any other charge takes the change of the nearest one that was repeated.", "As the Fermi level rises through the gap, the defect's charge goes from +1 to 0, then −1. (+1/0) lies 0.74 eV above the valence-band top and 3.03 eV below the conduction-band bottom. (0/−1) lies 2.69 eV above the valence-band top and 1.09 eV below the conduction-band bottom.", "Counting from the valence-band top, the study from r²SCAN's energies, in HSE06's gap of 3.76 eV on r²SCAN's structure, has (+1/0) at 1.34 eV; (0/−1) at 3.17 eV.", "At a charge of +1, it has 6 O at 1.83 to 1.90 Å, where Ge had 6 O at 1.87 to 1.92 Å. At a charge of 0, with one unpaired electron and 91% of the atoms' spin on one V, it has 6 O at 1.90 Å, where Ge had 6 O at 1.87 to 1.92 Å. At a charge of −1, with two unpaired electrons and 89% of the atoms' spin on one V, it has 6 O at 1.96 Å, where Ge had 6 O at 1.87 to 1.92 Å.", "The defect's own relaxation in HSE06 gained 0.02 eV at +1, 0.01 eV at 0 and 0.01 eV at −1.", "At a charge of −1 the defect can capture a hole from the valence-band top, which frees 2.69 eV. The atoms then move, by 0.8 amu^½ Å in mass-weighted distance, and give 0.87 eV to phonons, so the emission peaks at 1.82 eV. Of that relaxation, 0.35 eV is the correction for the cell's size, mostly for the ions' polarisation beyond it. The motion and its forces are only those within the cell. By the forces that set off that motion, the phonons' mean energy is 90 meV, and so the Huang–Rhys factor is 9.6. That makes the band 0.66 eV wide at half its height in the cold, and 0.68 eV at 300 K. The two states' parabolas cross 0.95 eV up, which is the classical barrier to capture without light. Any error in HSE06's gap passes into these energies. Stiff modes rule the phonons' mean energy, so the Huang–Rhys factor is a lower bound. This isn't the light of a transition within V's own d or f shells, which wasn't calculated. This hybrid's light, as it's calculated here, wasn't checked against measurement.", "Where V has a partly filled d or f shell, its levels are less sure, since its starting structures and spins come from semilocal functionals, and a hybrid too can misplace such a shell.", "HSE06 often makes so wide a gap too narrow, by a few tenths of an eV or, in the widest, by over 2 eV, so levels may lie further from one edge or both than is given, and one just inside the true gap may be missed."], "on DD-RSH-CAM": ["Our DFT code then relaxed the perfect cell and three of the defect's structures in DD-RSH-CAM, on the same lattice. The perfect cell's atoms moved by up to 0.01 Å, which gained 0.12 eV, and the defect's structures were given the same moves beforehand. The valence-band top and the gap of 5.19 eV are DD-RSH-CAM's by our DFT code for the crystal's own cell, whose atoms were relaxed likewise, but on a k-mesh and with its symmetry kept. That widened the gap by 0.04 eV. DD-RSH-CAM's share of exact exchange falls from 100% at short range to 25% at long range, which is the inverse of the crystal's electronic permittivity, and is half way between at 0.3 Å.", "At each structure's end our DFT code searched for a lower electronic state, with the net spin free. The atoms were held in that search, so it can miss a state that is lower only once they have moved. For the states that count it found none more than 0.03 eV lower.", "With r²SCAN, VASP also relaxed the states that are stable or nearly so in a larger supercell, of 234 atoms whose images lie 13.5 Å apart, and corrected them likewise. That changed their energies by −0.02 eV at +1, −0.02 eV at 0 and −0.03 eV at −1. DD-RSH-CAM wasn't run in that cell, and its energies at those charges are given the same changes. Any other charge takes the change of the nearest one that was repeated.", "As the Fermi level rises through the gap, the defect's charge goes from +1 to 0, then −1. (+1/0) lies 0.99 eV above the valence-band top and 4.21 eV below the conduction-band bottom. (0/−1) lies 3.03 eV above the valence-band top and 2.16 eV below the conduction-band bottom.", "Counting from the valence-band top, the study from r²SCAN's energies, in HSE06's gap of 3.8 eV, has (+1/0) at 1.34 eV; (0/−1) at 3.17 eV. That puts (+1/0) 2.42 eV and (0/−1) 0.58 eV below HSE06's conduction-band bottom.", "At a charge of +1, it has 6 O at 1.83 to 1.90 Å, where Ge had 6 O at 1.87 to 1.92 Å. At a charge of 0, with one unpaired electron and 92% of the atoms' spin on one V, it has 6 O at 1.91 Å, where Ge had 6 O at 1.87 to 1.92 Å. At a charge of −1, with two unpaired electrons and 91% of the atoms' spin on one V, it has 6 O at 1.98 Å, where Ge had 6 O at 1.87 to 1.92 Å.", "The defect's own relaxation in DD-RSH-CAM gained 0.04 eV at +1, 0.01 eV at 0 and 0.03 eV at −1.", "At a charge of −1 the defect can capture a hole from the valence-band top, which frees 3.03 eV. The atoms then move, by 0.9 amu^½ Å in mass-weighted distance, and give 1.02 eV to phonons, so the emission peaks at 2.02 eV. Of that relaxation, 0.36 eV is the correction for the cell's size, mostly for the ions' polarisation beyond it. The motion and its forces are only those within the cell. By the forces that set off that motion, the phonons' mean energy is 91 meV, and so the Huang–Rhys factor is 11. That makes the band 0.72 eV wide at half its height in the cold, and 0.74 eV at 300 K. The two states' parabolas cross 1.0 eV up, which is the classical barrier to capture without light. Any error in DD-RSH-CAM's gap passes into these energies. Stiff modes rule the phonons' mean energy, so the Huang–Rhys factor is a lower bound. This isn't the light of a transition within V's own d or f shells, which wasn't calculated. This hybrid's light, as it's calculated here, wasn't checked against measurement.", "Where V has a partly filled d or f shell, its levels are less sure, since its starting structures and spins come from semilocal functionals, and a hybrid too can misplace such a shell.", "In our tests on oxides of Zn, Cd or main-group metals, DD-RSH-CAM's gap was usually wider than the measured one, in nine of them by 0.7 eV on average. So this gap may be too wide, and levels may lie nearer one edge or both than is given."]}, "run_times": ["HSE06 single point, with a search for lower states, in our DFT code, 2 runs (96 atoms): 311 to 692 s each on 8 vCPUs (AMD EPYC, Intel Xeon).", "HSE06 relaxation, with a search for lower states, in our DFT code, 4 runs (96 atoms): 208 to 1,726 s each on 8 vCPUs (AMD EPYC).", "HSE06 band edges of the host in our DFT code (6 atoms): 5 s on 16 vCPUs (AMD EPYC).", "HSE06 relaxation of the host's own cell in our DFT code (6 atoms): 18 s on 8 vCPUs (AMD EPYC).", "HSE06 band edges of the host in our DFT code (6 atoms): 11 s on 8 vCPUs (AMD EPYC).", "DD-RSH-CAM single point, with a search for lower states, in our DFT code, 2 runs (96 atoms): 430 to 1,445 s each on 8 vCPUs (AMD EPYC).", "DD-RSH-CAM relaxation, with a search for lower states, in our DFT code, 4 runs (96 atoms): 293 to 2,037 s each on 8 vCPUs (AMD EPYC).", "DD-RSH-CAM band edges of the host in our DFT code (6 atoms): 8 s on 16 vCPUs (AMD EPYC).", "DD-RSH-CAM relaxation of the host's own cell in our DFT code (6 atoms): 23 s on 8 vCPUs (AMD EPYC).", "DD-RSH-CAM band edges of the host in our DFT code (6 atoms): 26 s on 8 vCPUs (AMD EPYC).", "HSE06 single point of a reference in our DFT code, 2 runs (1 to 2 atoms): 20 to 21 s each on 8 vCPUs (AMD EPYC).", "r²SCAN single point, with a search for lower states, in our DFT code, 4 runs (96 atoms): 49 to 94 s each on 8 vCPUs (AMD EPYC).", "r²SCAN single point of a reference in our DFT code, 2 runs (1 to 2 atoms): 3 to 4 s each on 8 vCPUs (AMD EPYC).", "G₀W₀ of the host in our DFT code (6 atoms): 15 s on 16 vCPUs (Intel Xeon).", "G₀W₀ of a doped supercell in our DFT code (96 atoms): 64 s on 16 vCPUs (AMD EPYC)."]}